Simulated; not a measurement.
{"formula": "PbMnCl5", "space_group": "C2/c", "property": "effective masses", "method": {"name": "r²SCAN+U+rVV10 without spin–orbit coupling or phonons, as the bare bands' conductivity masses, averaged over each edge's carriers at 300 K", "program": "The DFT code and BoltzTraP2 26.3.1"}, "notes": ["A carrier's mass is the harmonic mean over directions.", "The distance to the next band is the least at one k-point, among the states within 0.1 eV of the edge.", "Spin–orbit coupling on its heavy atoms can change the masses markedly.", "The moments are held in their order, which a real crystal may have lost at 300 K. Another order, even of nearly the same energy, can halve or double a heavy mass.", "These masses can depend strongly on the U, and with the same U two codes differed by a quarter in one of our tests. Real carriers in such a crystal may hop as small polarons, which are left out.", "Coordinates of k are in the reciprocal axes of the conventional cell.", "The remaining notes are on the crystal's structure and ground state.", "In our tests on five chlorides and bromides, the gap in r²SCAN with a U was up to 1.5 eV too narrow.", "r²SCAN+U+rVV10 can choose the wrong magnetic order, or give one to a crystal that really has none."], "caution": "Some of these results are doubtful; see the notes after them.", "values": {"electron_mass_mₑ": 9.0, "electron_masses_by_direction_mₑ": {"at 11° from [10−1]": 6.1, "along b": 7.1, "at 7° from [101]": 33}, "electron_density_of_states_mass_mₑ": 7.9, "effective_density_of_conduction_states_at_300_K_per_cm3": 5.6e+20, "conduction_bottom_at": "zone-boundary point k = (0, 1, 0)", "distance_to_the_next_conduction_band_of_its_spin_eV": 2.19, "hole_mass_mₑ": 1.3, "hole_masses_by_direction_mₑ": {"at 18° from c": 0.71, "along b": 1.7, "at 18° from the normal to the bc plane": 2.8}, "hole_density_of_states_mass_mₑ": 1.4, "effective_density_of_valence_states_at_300_K_per_cm3": 4.4e+19, "valence_top_at": "Γ", "distance_to_the_next_valence_band_of_its_spin_eV": 0.19}, "structure": {"cell": {"a": 8.952, "b": 9.141, "c": 9.584, "beta": 109.55}, "sites": [["Pb", "4e", 0, 0.067, 0.25], ["Mn", "4c", 0.25, 0.25, 0], ["Cl", "4e", 0, 0.761, 0.25], ["Cl", "8f", 0.0879, 0.3326, 0.1203], ["Cl", "8f", 0.2072, 0.0087, 0.0536]], "relaxed_in": "r²SCAN+U+rVV10 (U = 1.7 eV on Mn)", "starting_structure": "a calculated one from the Alexandria database"}, "ground_state": {"method": "r²SCAN+U+rVV10", "program": "dft", "energy_above_hull_meV_per_atom": 49, "magnetic_order": "antiferromagnetic"}, "notes_on_the_results": {"notes": ["The gap of these bands, 1.16 eV, is well under HSE06's, 2.04, but HSE06 can overstate the gaps of such compounds, so either may be the nearer."], "on_the_method": {"known_error": "We have no test on magnets or on bands as narrow as its electrons', whose masses depend strongly on the functional and the U, and whose real carriers often hop as small polarons."}}, "run_times": {"this_property": ["r²SCAN+U+rVV10 single point with band energies, 5 runs (14 atoms, 96 k-points, spin-polarised): from 25 s (bands at 260 k-points) to 1.7 min (bands at 320 k-points) on 16 vCPUs, summing to 4.6 min.", "BoltzTraP2, band interpolation and Boltzmann transport (14 atoms, 10 bands, 600 irreducible k-points): 7 s on 4 vCPUs (AMD EPYC).", "Together these used 74 vCPU-minutes."]}}